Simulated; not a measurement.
{"formula": "SrLaCuSe2S", "space_group": "Cmcm", "property": "large polarons", "method": {"name": "r²SCAN+rVV10, by Fröhlich's model and Feynman's solution of it, from the band masses, the Born charges and the vibrations at Γ, with the response to a field in r²SCAN", "program": "dft", "known_error": "In our tests on six simple semiconductors and halides, the electrons' coupling lay within 20% of the value that follows from measurements in five (listed by Devreese, arXiv:cond-mat/0004497) and was half of it in CuCl (whose measured phonon we took from memory), and holes, edges of d or f bands and compounds of Pb, Bi or Po weren't tested."}, "notes": ["Spin–orbit coupling is left out. Where an edge is made of the levels of Se, other than s levels, it can change that carrier's mass severalfold, and the other values change with the mass.", "Masses are in electron masses, at the polar phonons' energy from each band edge, and α is the Fröhlich coupling. The model leaves out short-range forces, which can trap a carrier whatever its α.", "Here k is in the reciprocal vectors of the cell that is given.", "The remaining notes are on the crystal's structure and ground state.", "r²SCAN+rVV10 puts Cu's and Ag's filled d levels too high, so such a compound's gap is typically 0.6 to 1.1 eV too narrow, and can close."], "caution": "Some of these results are doubtful; see the notes after them.", "values": {"electron_frohlich_coupling": 1.59, "electron_polaron_binding_meV": 41, "electron_polaron_mass_m_e": 0.91, "hole_frohlich_coupling": 1.92, "hole_polaron_binding_meV": 50, "hole_polaron_mass_m_e": 1.9, "mean_longitudinal_polar_phonon_meV": 26}, "structure": {"cell": {"a": 4.136, "b": 13.277, "c": 10.838}, "sites": [["Sr", "4c", 0, 0.2622, 0.25], ["La", "4a", 0, 0, 0], ["Cu", "4c", 0, 0.5279, 0.25], ["Se", "8f", 0, 0.3523, 0.5773], ["S", "4c", 0, 0.9292, 0.25]], "relaxed_in": "r²SCAN+rVV10", "starting_structure": "a calculated one from the Open Quantum Materials Database"}, "ground_state": {"method": "r²SCAN+rVV10", "program": "dft", "energy_above_hull_meV_per_atom": 30, "magnetic_order": "none"}, "notes_on_the_results": {"notes": ["ε∞ is 6.60 and ε₀ is 14.2, and 1/ε∞ − 1/ε₀, as a mean over directions, is 0.0807. The longitudinal polar modes that screen most lie between 16 and 35 meV.", "Electrons, at the zone-boundary point k = (0, 1, 0): the conductivity mass is 0.66, and α uses ⟨√m⟩² = 0.70. Summed over the polar modes, α is 1.59, and with a mean phonon of 25 meV the length √(ħ/2mω) is 14.6 Å. The polaron is bound by 41.4 meV, and its mass is 0.91.", "Holes, at Γ: the conductivity mass is 1.3, and α uses ⟨√m⟩² = 1.0, over 3 bands. Summed over the polar modes, α is 1.92, and with a mean phonon of 26 meV the length √(ħ/2mω) is 12.1 Å. The polaron is bound by 50.2 meV, and its mass is 1.9. The bands' mixing, which is left out, would make the polaron heavier. By direction and band, the masses run from about 0.33 to 2.3 or more, so one mass stands for them only roughly.", "Each band within 0.12 eV of an edge is calculated out to 0.4 Å⁻¹ from it, and interpolated smoothly between the calculated directions. The conductivity mass is from the carriers' mean squared speed in those bands, by Boltzmann's weights. Their kT is set to two fifths of the phonons' energy, so that a parabolic band's current would be carried at that energy.", "For the coupling and the range of masses, a band is taken as a parabola in each direction, which understates α and the polaron's mass where it flattens further out. Where it doesn't reach the phonons' energy, the parabola is fitted where it comes nearest to that, and is rough. In the coupling, a split-off band counts by its Boltzmann factor at 300 K, or is left out if it's over 0.04 eV away and flat in some direction. A polaron's mass is the conductivity mass times the factor that Feynman's whole solution gives for the ellipsoid that best fits its band.", "With so narrow a calculated gap, ε∞ and a light band's mass can be far off, and the polarons' values with them."]}, "run_times": {"this_property": ["r²SCAN+rVV10 finite-difference Γ-point phonons with their ground state (12 atoms, 81 k-points): 81 s on 16 vCPUs (AMD EPYC).", "r²SCAN DFPT permittivity and Born charges with their ground state (12 atoms, 81 k-points, further k-points of its own for the field's response): 54 s on 16 vCPUs (AMD EPYC).", "r²SCAN+rVV10 single point with band energies, 2 runs (12 atoms, 48 k-points, bands at 56 k-points): 9 to 10 s each on 16 vCPUs (AMD EPYC).", "Together these used 41 vCPU-minutes."]}}